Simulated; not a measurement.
{"formula": "Ca2Sn3O8", "space_group": "C2/m", "property": "Seebeck coefficient against doping and temperature", "of": {"carriers": "holes"}, "method": {"name": "Boltzmann equation at a constant relaxation time, on r²SCAN's bands with spin–orbit coupling", "program": "The DFT code and BoltzTraP2 26.3.1"}, "notes": ["BoltzTraP2 interpolated the bands from 231 k-points that symmetry leaves distinct, and misses further points near the edges by about 1 meV.", "Each mass is that of one parabolic band with as many holes and the same conductivity or Seebeck coefficient.", "The values without an axis are for grains of all orientations side by side. In so low a symmetry the axes are the conductivity's principal ones, which are found anew at each doping and temperature.", "While one sign of carrier conducts, the coefficient depends on how the relaxation time changes with energy, and not on its length. The second set of values has scattering in proportion to the density of states, which in doped crystals missed measurements by more, nearly always falling short, and sometimes had the wrong sign.", "Doping only moves the Fermi level in the static crystal's bands, which is crude at 10²¹ per cm³. Phonon drag and polarons are left out, and whether the crystal can be so doped or so heated isn't calculated.", "The remaining notes are on the crystal's structure and ground state.", "The gap in r²SCAN is typically 20 to 30% too narrow, by our tests."], "caution": "Some of these results are doubtful; see the notes after them.", "structure": {"cell": {"a": 11.362, "b": 6.349, "c": 5.335, "beta": 110.6}, "sites": [["Ca", "4i", 0.2803, 0, 0.8453], ["Sn", "2a", 0, 0, 0], ["Sn", "4h", 0, 0.2619, 0.5], ["O", "4i", 0.1013, 0, 0.4136], ["O", "4i", 0.392, 0, 0.5585], ["O", "8j", 0.1089, 0.2206, 0.8972]], "relaxed_in": "r²SCAN", "starting_structure": "a calculated one from the Materials Project"}, "values": {"net_doping_per_cm3": [1e+18, 1e+19, 1e+20, 1e+21], "seebeck_coefficient_microvolt_per_K": {"300 K": [790, 592, 393, 196], "600 K": [850, 652, 453, 255], "900 K": [883, 685, 486, 288]}, "seebeck_coefficient_with_scattering_by_density_of_states_microvolt_per_K": {"300 K": [778, 580, 382, 191], "600 K": [840, 641, 443, 245], "900 K": [872, 674, 475, 277]}, "seebeck_coefficient_by_axis_microvolt_per_K": {"best conducting": {"300 K": [792, 594, 396, 196], "600 K": [836, 637, 439, 239], "900 K": [864, 666, 467, 268]}, "second": {"300 K": [790, 592, 394, 205], "600 K": [887, 689, 491, 295], "900 K": [916, 717, 519, 320]}, "third": {"300 K": [771, 573, 374, 170], "600 K": [823, 625, 426, 229], "900 K": [877, 679, 481, 286]}}, "conductivity_over_relaxation_time_1e18_per_ohm_m_s": {"300 K": [0.0042, 0.042, 0.42, 4.0], "600 K": [0.0033, 0.033, 0.33, 3.2], "900 K": [0.0028, 0.028, 0.28, 2.7]}, "conductivity_over_relaxation_time_by_axis_1e18_per_ohm_m_s": {"best conducting": {"300 K": [0.0083, 0.083, 0.83, 7.9], "600 K": [0.0063, 0.063, 0.62, 6.0], "900 K": [0.0049, 0.049, 0.49, 4.7]}, "second": {"300 K": [0.0032, 0.032, 0.31, 2.9], "600 K": [0.003, 0.03, 0.3, 3.0], "900 K": [0.003, 0.03, 0.3, 3.0]}, "third": {"300 K": [0.0012, 0.012, 0.12, 1.1], "600 K": [0.00079, 0.0079, 0.078, 0.71], "900 K": [0.00061, 0.0061, 0.061, 0.58]}}, "fermi_level_below_the_valence_band_top_eV": {"300 K": [-0.19, -0.13, -0.07, 0.0], "600 K": [-0.42, -0.3, -0.18, -0.05], "900 K": [-0.66, -0.48, -0.3, -0.12]}, "conductivity_mass_in_electron_masses": {"300 K": [6.6, 6.6, 6.7, 7.1], "600 K": [8.4, 8.5, 8.5, 8.8], "900 K": [10, 10, 10, 10]}, "seebeck_mass_in_electron_masses": {"300 K": [9.9, 9.9, 9.9, 9.2], "600 K": [7.9, 7.9, 7.9, 7.6], "900 K": [6.8, 6.8, 6.8, 6.7]}, "highest_power_factor_over_relaxation_time_1e10_W_per_m_K2_s": {"300 K": 15, "600 K": 21, "900 K": 23}, "doping_at_that_power_factor_per_cm3": {"300 K": 1e+21, "600 K": 1e+21, "900 K": 1e+21}, "seebeck_coefficient_at_that_power_factor_microvolt_per_K": {"300 K": 196, "600 K": 255, "900 K": 288}, "gap_of_these_bands_eV": 3.28}, "ground_state": {"method": "r²SCAN", "program": "dft", "energy_above_hull_meV_per_atom": 17, "magnetic_order": "none"}, "notes_on_the_results": {"notes": ["The holes are so heavy that they may hop rather than move in bands, which the calculation assumes.", "The bands have a gap of 3.28 eV, against a gap of 3.28 eV without spin–orbit coupling.", "Within 0.3 eV of their top, the valence bands have maxima at a point near k = (0.04, 0.54, 0.19) (4 valleys), at the zone-boundary point k = (1, 0, −0.5) (one valley, 0.10 eV lower) and at the zone-boundary point k = (1, 0, 0) (one valley, 0.12 eV lower). Here k is in the reciprocal axes of the conventional cell. Valleys with a barrier of under 15 meV between them count as one.", "The highest power factor is sought among the dopings of 10¹⁷ to 10²¹ per cm³ that give the coefficient the carriers' own sign, and leave the Fermi level within 0.5 eV of the gap. At 300, 600 and 900 K it is still rising at one of those limits."], "on_the_method": {"known_error": "In our only tests with gaps over 1 eV in r²SCAN, on three oxides and TiCoSb, whose gaps reach 2.2 eV, it fell short of all 14 measured coefficients, typically by a third."}}, "run_times": {"this_property": ["r²SCAN+SOC single point with band energies, 3 runs (13 atoms, 60 k-points): from 18 s (bands at 48 k-points) to 28 s (bands at 156 k-points) on 16 vCPUs (AMD EPYC), summing to 71 s.", "BoltzTraP2, band interpolation and Boltzmann transport (13 atoms, 13 bands, 231 irreducible k-points): 8 s on 4 vCPUs (AMD EPYC).", "BoltzTraP2, band interpolation and search for valleys (13 atoms, 13 bands, 231 irreducible k-points): 3 s on 4 vCPUs (AMD EPYC).", "Together these used 20 vCPU-minutes."]}}